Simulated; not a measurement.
{"formula": "Mn2TaSe6", "space_group": "C2/m", "property": "electric field gradients and quadrupole couplings", "method": {"name": "r²SCAN+rVV10", "program": "dft", "known_error": "In our tests on 74 crystals, none a known magnet or with a U, 83 quadrupole couplings lay typically 10% from the measured ones, but small ones can be far off, and in four salts with nearly degenerate d orbitals Fe's Mössbauer splittings were mostly 1.6 to 3 times too large."}, "notes": ["The gradients are for atoms at rest. Vzz is the tensor's principal value of largest size. A coupling is the size of eQVzz/h, for the isotope's tabulated quadrupole moment Q (Stone, IAEA, INDC(NDS)-0833, 2021). A site's number counts its element's sites in the structure's order.", "Spin–orbit coupling is left out, which can move the gradients at and beside Ta. In our tests it moved some heavy elements' by next to nothing, and Bi's in Bi₂Se₃ by over half.", "The gradients are those of the magnetic state, whose order, uneven filling of the orbitals or slight distortion can give a site a gradient or an asymmetry that the structure's symmetry forbids. Where it makes a site's atoms differ, the largest is given. An NQR line leaves out the hyperfine field of that order, which would split it.", "The remaining notes are on the crystal's structure and ground state.", "Without a U, r²SCAN+rVV10 can turn an insulating sulfide or selenide with moments into a metal, as r²SCAN did GaV₄S₈ in our tests, though most such metals had no gap in HSE06 either.", "r²SCAN+rVV10 can give a metal moments that are too large, or that the real one lacks, and can choose the wrong order."], "caution": "Some of these results are doubtful; see the notes after them.", "values": {"sites": {"Mn": {"Vzz_1e21_V_per_m2": 1.5, "asymmetry": 0.16, "Vzz_axis": "at 14° to its shortest bond (to Se)", "isotope": "55Mn", "quadrupole_coupling_size_MHz": 11.9, "highest_NQR_line_MHz": 3.56}, "Ta": {"Vzz_1e21_V_per_m2": 15.5, "asymmetry": 0.4, "isotope": "181Ta", "quadrupole_coupling_size_MHz": 1190, "highest_NQR_line_MHz": 251}, "Se1": {"Vzz_1e21_V_per_m2": -14.6, "asymmetry": 0.02}, "Se2": {"Vzz_1e21_V_per_m2": -7.34, "asymmetry": 0.08}, "Se3": {"Vzz_1e21_V_per_m2": 8.88, "asymmetry": 0.41}}}, "structure": {"cell": {"a": 13.435, "b": 3.567, "c": 8.583, "beta": 106.46}, "sites": [["Mn", "4i", 0.3328, 0, 0.6665], ["Ta", "2a", 0, 0, 0], ["Se", "4i", 0.0288, 0, 0.3069], ["Se", "4i", 0.3029, 0, 0.3679], ["Se", "4i", 0.3567, 0, 0.9718]], "relaxed_in": "r²SCAN+rVV10", "starting_structure": "a calculated one, made by putting other elements into a structure from the Materials Project or the Crystallography Open Database and relaxing it with the learned potential PET-OMat"}, "ground_state": {"method": "r²SCAN+rVV10", "program": "dft", "energy_above_hull_meV_per_atom": 25, "magnetic_order": "ferromagnetic"}, "notes_on_the_results": {"notes": ["By Löwdin's projections, Mn's d orbitals hold 5.42 electrons, and dxy + dx²−y² − (dxz + dyz)/2 − dz² is +0.02, with z along the axis of Vzz. These counts move charge from anions to cations, so they compare only between sites with like neighbours, and to about 0.03 electron. A positive imbalance makes Vzz more positive, but uneven p orbitals, which aren't counted, often outweigh it.", "At Ta, Se1, Se2 and Se3, a coarser mesh of k-points may change the gradient by up to a quarter, or by 0.04 × 10²¹ V/m² where it is small."]}, "run_times": {"this_property": ["r²SCAN+rVV10 single point with electric field gradients, 2 runs (9 atoms, spin-polarised): 80 s (972 k-points) and 2.8 min (2,304 k-points) on 16 vCPUs (AMD EPYC).", "r²SCAN+rVV10 single point (9 atoms, 640 k-points, spin-polarised): 73 s on 16 vCPUs (AMD EPYC).", "Together these used 86 vCPU-minutes."]}}